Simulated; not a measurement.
{"formula": "KBaLaBr6", "space_group": "P-31c", "property": "orbital make-up of the electronic states", "method": {"name": "r²SCAN+rVV10, with Löwdin's projections of the states", "program": "our DFT code", "known_error": "In our tests on 61 crystals, our DFT code and VASP agreed within 0.05 eV on a centre and 1 point on a share nine times in ten, but another choice of orbitals often changes a share by 10 to 60% of itself, and typically moves a centre by 0.1 eV, or by 0.3 for an early metal's d and 0.7 for a metal's p."}, "notes": ["Our DFT code projects the states on free atoms' orbitals, made orthogonal by Löwdin's method, and our own script averages over energy, so counts and shares are approximate.", "A shell's centre is the mean energy of the middle 80% of its filled states, over all its element's atoms, and its marks are the means around their 10% and 90% points. Its count includes its share of the bonds, so a formally empty shell has one too.", "Energies are from the valence-band top, and states are counted down to −12 eV, or −17 for K 3p, Ba 5p, La 5d and Br 4p. A shell may have gaps between its marks, so its centre is a mean and needn't be a level. Weight in a distant band can pull a mark far out, and the centre too.", "The shares of the highest filled and the lowest empty state are means over any states that are degenerate with them. Those within 0.3 eV can differ, since a flatter band nearby can outweigh that state.", "The rest of the states lies in shells that aren't named, such as most elements' outer s, or in no orbital, as between the atoms. Most metals' empty p shells aren't projected on, so their neighbours' counts and shares take in part of that weight.", "The empty d shell of Ba is projected on for the shares, and not for the counts.", "The d shells of Ba and La are wide enough to take in part of the neighbours' states, so their weight in the filled states can be too high.", "The f shell of La is empty in the free atom, so its count is mixed in from other states, and its weight in the filled states depends much on the projection.", "r²SCAN puts the empty f levels of La too low, so their share of the lowest empty states can be too high.", "These states are calculated without spin–orbit coupling, which would split Ba 5p and Br 4p.", "The remaining notes are on the crystal's structure and ground state.", "The gap of a halide in r²SCAN+rVV10 is typically 25 to 35% too narrow, by our tests."], "structure": {"cell": {"a": 7.941, "c": 13.201}, "sites": [["K", "2c", "1/3", "2/3", 0.25], ["Ba", "2b", 0, 0, 0], ["La", "2d", "2/3", "1/3", 0.25], ["Br", "12i", 0.0273, 0.3609, 0.6243]], "relaxed_in": "r²SCAN+rVV10", "starting_structure": "a calculated one from the Alexandria database"}, "values": {"filled_shells": {"K 3p": {"electrons_per_atom": 6.0, "centre_eV": -11.48, "lower_mark_eV": -11.6, "upper_mark_eV": -11.4}, "Ba 5p": {"electrons_per_atom": 6.0, "centre_eV": -11.11, "lower_mark_eV": -11.9, "upper_mark_eV": -11.0}, "La 5d": {"electrons_per_atom": 1.6, "centre_eV": null, "lower_mark_eV": null, "upper_mark_eV": -0.8}, "La 4f": {"electrons_per_atom": 0.2, "centre_eV": -0.63, "lower_mark_eV": -1.1, "upper_mark_eV": -0.2}, "Br 4p": {"electrons_per_atom": 5.6, "centre_eV": -0.9, "lower_mark_eV": -1.7, "upper_mark_eV": -0.2}}, "shares_within_0.3_eV_of_the_valence_band_top_percent": {"Br 4p": 97, "Ba 5d": 1, "La 4f": 1, "La 5d": 1, "the rest": 1}, "shares_within_0.3_eV_of_the_conduction_band_bottom_percent": {"La 4f": 97, "Br 4p": 1, "Ba 5d": 1, "the rest": 1}, "shares_of_the_highest_filled_state_percent": {"Br 4p": 98, "La 4f": 2, "the rest": 1}, "shares_of_the_lowest_empty_state_percent": {"La 4f": 98, "Ba 5d": 1, "the rest": 1}}, "ground_state": {"method": "r²SCAN+rVV10", "program": "our DFT code", "energy_above_hull_meV_per_atom": 108, "magnetic_order": "none"}, "notes_on_the_results": {"notes": ["Part of La 5d lies far down, among the s bands, which pull its lower mark down to −12.8 eV, and can pull its centre too, which comes out at −2.53 eV, so neither is given as a value.", "The highest energy at which K 3p holds most of the states is −11.43 eV, and the next band begins 0.25 eV above that. The highest energy at which Ba 5p holds most of the states is −11.03 eV, and the next band begins 9.05 eV above that."]}, "run_times": {"this_property": ["Our DFT code, r²SCAN+rVV10 single point with density of states, 2 runs (18 atoms, 48 k-points, 320-point k-mesh for the density of states): 52 to 58 s each on 16 vCPUs (Intel Xeon).", "Of these, the runs added for the analysis of the shells (methods run: r²SCAN+rVV10) used 14 vCPU-minutes.", "Of these, the runs added for the analysis of the band edges (methods run: r²SCAN+rVV10) used 15 vCPU-minutes.", "A calculation may also rest on runs that weren't added for it."]}}